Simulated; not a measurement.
{"formula": "NpF4", "space_group": "C2/c", "property": "Bader charges", "method": {"name": "r²SCAN+U (U = 1 eV on Np), with Bader's analysis of the density", "program": "our DFT code", "known_error": "In our tests on over 100 crystals, our DFT code's and VASP's mean charges of an element differed by 0.01 e in the median, and by about 0.3 e at most, in perchlorates, where our DFT code's match a calculation with all the electrons."}, "notes": ["A Bader charge is not an oxidation state: in a salt it's usually smaller, and in an alloy it also counts how the atoms share the space.", "Our own script averages the atoms' charges, and gives any maximum of the density on a bond between two like atoms of a non-metal or metalloid to those atoms.", "The values leave out spin–orbit coupling.", "The remaining notes are on the crystal's structure and ground state.", "The ground state's moments on neptunium are the spins alone, without the orbital moments that spin–orbit coupling brings. The real moments on neptunium, and their order, may be quite different, or they may vanish.", "With spin–orbit coupling a gap in r²SCAN+U is usually too narrow, so it needn't be nearer the real one than the gap without.", "r²SCAN+U can choose the wrong magnetic order, or give one to a crystal that really has none."], "caution": "The crystal's structure or ground state is in some doubt; see the notes after the results.", "values": {"mean_charges_e": {"Np": 2.92, "F": -0.73}, "mean_basin_volumes_Å3": {"Np": 15.3, "F": 14.5}}, "structure": {"cell": {"a": 12.696, "b": 10.828, "c": 8.333, "beta": 126.67}, "sites": [["Np", "4e", 0, 0.2151, 0.25], ["Np", "8f", 0.2059, 0.4277, 0.8314], ["F", "4c", 0.25, 0.25, 0], ["F", "4e", 0, 0.6016, 0.25], ["F", "8f", 0.1067, 0.2943, 0.5722], ["F", "8f", 0.1202, 0.0557, 0.4544], ["F", "8f", 0.1214, 0.3781, 0.2891], ["F", "8f", 0.1223, 0.1512, 0.1488], ["F", "8f", 0.2104, 0.4693, 0.1057]], "relaxed_in": "r²SCAN+U (U = 1 eV on Np)", "starting_structure": "a calculated one from the Materials Project"}, "ground_state": {"method": "r²SCAN+U", "program": "our DFT code", "energy_above_hull_meV_per_atom": 0, "magnetic_order": "antiferromagnetic", "kind_of_order_is_decided_in_this_method": false}, "notes_on_the_results": {"notes": ["The basins leave out 4% of the cell, where the density is under 0.001 electrons per bohr³.", "The remaining notes are on the crystal's structure and ground state.", "The magnetic order is undecided, since the lowest states are too close to rank with confidence."]}, "run_times": {"this_property": ["Our DFT code, r²SCAN+U single point with Bader charges (30 atoms, 100 k-points, spin-polarised): 3.8 min on 16 vCPUs (AMD EPYC)."]}}